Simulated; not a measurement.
{"formula": "PbMoO4", "space_group": "I4_1/a", "property": "the optical frequencies, with the atoms that move in each", "method": {"name": "lattice dynamics at Γ, starting from the crystal as relaxed in r²SCAN+D3", "program": "our DFT code", "run_in": "r²SCAN+D3", "as_run": ["Our DFT code calculated the vibrations at Γ by perturbation theory in r²SCAN+D3, for the relaxed crystal."], "in_general": "The harmonic frequencies at the zone centre of the primitive cell are calculated in the ground state's own method and magnetic order, for a metal or an insulator. They leave out the longitudinal shift, anharmonicity and the rest of the zone, so they can't show that a crystal is stable. Against 15 or more crystals' measurements, r²SCAN's and HSE06's highest frequency was typically 2 or 3% off, more if soft. Our DFT code gives the force constants, or VASP the forces on displaced atoms, from which our own scripts take them. The scripts impose the crystal's symmetry and the acoustic sum rule, and find the modes."}, "notes": ["Our DFT code calculated the vibrations at Γ by perturbation theory in r²SCAN+D3, for the relaxed crystal."], "caution": "Some of these results are doubtful; see the notes after them.", "values": {"lowest_optical_vibration_at_Γ_in_cm⁻¹": 65, "highest_vibration_at_Γ_without_the_longitudinal_shift_in_cm⁻¹": 887}, "structure": {"origin_choice": 2, "cell": {"a": 5.434, "c": 11.989}, "sites": [["Pb", "4a", 0, 0.25, 0.125], ["Mo", "4b", 0, 0.25, 0.625], ["O", "16f", 0.1403, 0.0167, 0.7068]], "relaxed_in": "r²SCAN+D3", "starting_structure": "a measured one from the Crystallography Open Database"}, "notes_on_the_results": {"notes": ["Optical vibrations at Γ in cm⁻¹, each with the element that has the largest share of its kinetic energy: 65 (×2, 97% Pb), 75 (43% Pb), 75 (78% Pb), 79 (54% Mo), 89 (×2, 36% Pb), 109 (×2, 92% O), 113 (×2, 49% Mo), 181 (100% O), 202 (×2, 82% O), 216 (100% O), 255 (85% O), 299 (×2, 81% O), 318 (100% O), 319 (100% O), 357 (97% O), 362 (×2, 92% O), 374 (95% O), 394 (100% O), 762 (×2, 77% O), 767 (81% O), 769 (×2, 76% O), 784 (74% O), 886 (100% O), 887 (100% O). In a polar crystal these are the transverse frequencies.", "Each element's frequency in cm⁻¹, if one of its atoms moved in every primitive cell, all in step, with the other atoms held, as a root mean square over sites and directions: Pb 70, Mo 393 and O 481. The root mean square of all the frequencies at Γ, with the three acoustic ones as zero, is 425 cm⁻¹."], "on_the_method": {"caveats": ["D3's coefficients change steeply with this crystal's size, which may have given it a false cell, energy, modulus or magnetic order."]}}, "run_times": {"this_calculation": ["Our DFT code, r²SCAN+D3 DFPT Γ-point phonons with their ground state (12 atoms, 75 k-points): 5.4 min on 16 vCPUs (Intel Xeon)."]}}